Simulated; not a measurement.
{"formula": "LaRuGeO", "space_group": "P4/nmm", "property": "orbital make-up of the electronic states", "method": {"name": "r²SCAN+rVV10, with Löwdin's projections of the states", "program": "our DFT code", "known_error": "In our tests on 61 crystals, our DFT code and VASP agreed within 0.05 eV on a centre and 1 point on a share nine times in ten, but another choice of orbitals often changes a share by 10 to 60% of itself, and typically moves a centre by 0.1 eV, or by 0.3 for an early metal's d and 0.7 for a metal's p."}, "notes": ["Our DFT code projects the states on free atoms' orbitals, made orthogonal by Löwdin's method, and our own script averages over energy, so counts and shares are approximate.", "A shell's centre is the mean energy of the middle 80% of its filled states, over all its element's atoms, and its marks are the means around their 10% and 90% points. Its count includes its share of the bonds, so a formally empty shell has one too.", "What a shell has below the lowest energy that is counted, as in the 2s bands of N, O and F, is left out, so its count can be short.", "Energies are from the Fermi level, and states are counted down to −12 eV, or −17 for Ge 4s. A shell may have gaps between its marks, so its centre is a mean and needn't be a level. Weight in a distant band can pull a mark far out, and the centre too.", "Densities of states are of both spins, and are converged to about 5%, except beside narrow peaks and in dips. Those at the Fermi level are averaged over about 0.1 eV, so beside a steep edge they take in its tail.", "The rest of the states lies in shells that aren't named, such as most elements' outer s, or in no orbital, as between the atoms. Most metals' empty p shells aren't projected on, so their neighbours' counts and shares take in part of that weight.", "The d shell of La is wide enough to take in part of the neighbours' states, so its weight in the filled states and at the Fermi level can be too high.", "The f shell of La is empty in the free atom, so its count is mixed in from other states, and its weight in the filled states and at the Fermi level depends much on the projection."], "structure": {"origin_choice": 2, "cell": {"a": 4.241, "c": 8.158}, "sites": [["La", "2c", 0.25, 0.25, 0.3602], ["Ru", "2a", 0.75, 0.25, 0], ["Ge", "2c", 0.25, 0.25, 0.8652], ["O", "2b", 0.75, 0.25, 0.5]], "relaxed_in": "r²SCAN+rVV10", "starting_structure": "a calculated one from the Alexandria database"}, "values": {"filled_shells": {"La 5d": {"electrons_per_atom": 1.4, "centre_eV": -3.83, "lower_mark_eV": -5.7, "upper_mark_eV": -1.2}, "La 4f": {"electrons_per_atom": 0.2, "centre_eV": -3.11, "lower_mark_eV": -4.4, "upper_mark_eV": -0.6}, "Ru 4d": {"electrons_per_atom": 7.5, "centre_eV": -2.04, "lower_mark_eV": -4.5, "upper_mark_eV": -0.4}, "Ge 4s": {"electrons_per_atom": 1.4, "centre_eV": -8.81, "lower_mark_eV": -9.6, "upper_mark_eV": -5.7}, "Ge 4p": {"electrons_per_atom": 2.7, "centre_eV": -2.9, "lower_mark_eV": -4.5, "upper_mark_eV": -1.1}, "O 2p": {"electrons_per_atom": 4.7, "centre_eV": -3.86, "lower_mark_eV": -4.5, "upper_mark_eV": -2.9}}, "states_at_the_fermi_level_per_eV_per_atom": 0.41, "mean_states_per_eV_per_atom_in_ranges_from_the_fermi_level": {"−1.5 to 0 eV": 0.6, "−0.3 to 0 eV": 0.65, "0 to 0.3 eV": 0.33, "0 to 1.5 eV": 0.25}, "shares_at_the_fermi_level_percent": {"Ru 4d": 60, "Ge 4p": 21, "La 5d": 8, "O 2p": 3, "Ge 4s": 3, "La 4f": 3, "the rest": 3}, "states_at_the_fermi_level_per_eV_per_atom_of_its_element": {"La 5d": 0.13, "La 4f": 0.041, "Ru 4d": 0.98, "Ge 4s": 0.041, "Ge 4p": 0.35, "O 2p": 0.045}}, "ground_state": {"method": "r²SCAN+rVV10", "program": "our DFT code", "energy_above_hull_meV_per_atom": 59, "magnetic_order": "none"}, "notes_on_the_results": {"notes": ["Within 1.5 eV of the Fermi level the density of states, per eV and atom and averaged over about 0.1 eV, is highest (1.07) at −0.90 eV. It stays above half of that from −1.08 to −0.73 eV. Within 1.5 eV of the Fermi level it is lowest (0.12) at +1.15 eV."]}, "run_times": {"this_property": ["Our DFT code, r²SCAN+rVV10 single point with density of states (8 atoms, 405 k-points, 2,048-point k-mesh for the density of states): 17 s on 16 vCPUs (Intel Xeon)."]}}